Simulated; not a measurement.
{"formula": "Mo2RhIr", "space_group": "Pmm2", "property": "surface energy and work function", "of": {"face": "(0 1 0)", "terminations": ["MoRh, with MoIr at 2.21 Å beneath it as cut", "MoIr, with MoRh at 2.21 Å beneath it as cut"]}, "method": {"name": "r²SCAN on a slab", "program": "dft", "known_error": "In our r²SCAN tests, work functions were 0.2 eV too low on average and up to 0.7 (37 faces of 16 crystals), and five elements' mean surface energies within 21% of measurement; compounds' are untested."}, "notes": ["The surface stress is rough: in our test on one face of a metal, it went from 0.8 to 1.9 N/m with the mesh and the thickness.", "The cut breaks 15.1 Mo–Ir (2.71 Å), 15.1 Mo–Rh (2.70 Å), 7.6 Mo–Mo (2.76 Å) and 7.6 Rh–Ir (2.78 Å) bonds per nm², for the two new faces together.", "The slab's two sides differ, so its energy and stress are their means, and any pair of numbers is in the order of the terminations.", "The slab is bare and stoichiometric. A learned potential (PET-OMat) chose its cut and starting positions, from which r²SCAN relaxed it, with its middle held. A reconstruction may have been missed, and no other thickness was tried.", "The values leave out spin–orbit coupling."], "values": {"mean_surface_energy_J_per_m2": 2.62, "work_function_eV": [4.63, 4.88], "mean_tensile_surface_stress_averaged_over_directions_N_per_m": 2.4, "outer_atoms_move_out_from_slab_middle_A": [{"Mo": -0.13, "Rh": -0.02}, {"Mo": -0.11, "Ir": -0.04}]}, "structure": {"cell": {"a": 2.748, "b": 4.421, "c": 4.81}, "sites": [["Mo", "1a", 0, 0, 0], ["Mo", "1b", 0, 0.5, 0.3425], ["Rh", "1c", 0.5, 0, 0.4944], ["Ir", "1d", 0.5, 0.5, 0.8442]], "relaxed_in": "r²SCAN", "starting_structure": "a calculated one from the Open Quantum Materials Database", "slab": {"atoms": 16, "thickness_A": 17.7, "surface_cell": {"a": 2.75, "b": 4.81, "gamma": 90.0}}}, "ground_state": {"method": "r²SCAN", "program": "dft", "energy_above_hull_meV_per_atom": 0, "magnetic_order": "none"}, "run_times": {"this_property": ["The learned potential PET-OMat, first guess at the structure, which DFT may not use (4 atoms): 7 s on 4 vCPUs (AMD EPYC).", "The learned potential PET-OMat, screening and relaxations of candidate slabs, 3 runs (at most 112 atoms): from 19 s (1 face) to 1.8 min (12 faces) on 16 vCPUs (AMD EPYC), summing to 2.8 min.", "r²SCAN relaxation in a fixed cell, 3 runs (cell with vacuum, 5 steps): from 26 s (12 atoms, 126 k-points) to 2.4 min (20 atoms, 84 k-points) on 16 vCPUs (Intel Xeon), summing to 3.5 min.", "r²SCAN single point, 3 runs (cell with vacuum): from 33 s (12 atoms, 260 k-points) to 53 s (20 atoms, 180 k-points) on 16 vCPUs (Intel Xeon), summing to 2.2 min.", "r²SCAN single point, 3 runs (4 atoms): from 35 s (3,640 k-points) to 52 s (3,600 k-points) on 4 vCPUs (Intel Xeon), summing to 2.1 min.", "Together these used 2.4 vCPU-hours.", "These runs were for 3 cuts of its faces together."]}}